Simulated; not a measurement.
{"material": "amorphous SiO₂/largely crystalline HfO₂ with an oxide layer of 50% Ce and 50% Ge", "family": "dipole layers between amorphous silica and largely crystalline hafnia", "design": {"dopant": "Ge", "codopant": "Ce", "share": 50}, "added_cations_1e14_per_cm2": {"Ce": 3.63, "Ge": 3.63}, "method": "Learned potentials made this structure. NEP89 quenched the two films, and PET-MAD relaxed them, and then, with every mass set to 25 u, melted the middle of the stack at 5000 K, held it at 3200 K for 4.5 ps, cooled it to 1400 K in 9 ps and then to 100 K, and relaxed it. r²SCAN at 500 eV (PAW, Γ point, dipole correction) then relaxed it for up to 12 steps, towards 0.12 eV/Å. Atoms tagged 0 stayed where the potentials put them, and those tagged 2 moved as one body. The undoped stacks' and crystalline oxides' values were calculated beforehand in the DFT code, with the same PAW files. A threshold shift is the vacuum step of a blank, which is the same stack with a layer of HfO₂, less this stack's.", "check_against_measurements": "This method missed its check: for six elements, differences between mean shifts were 0.32 V off, where 0.25 was allowed and predicting no change gives 0.44. That supports a large change's direction, and not its size. The other quantities are unchecked. No measured shift was compared for Ce. No measured shift was compared for Ge.", "limits": "There is no silicon channel, gate metal or fixed charge, and the layer was put at the interface by hand. The potentials have no explicit long-range electrostatics. PET-MAD's energies favour large dipoles more than r²SCAN's do, so it probably exaggerates differences between layers. The slab's free faces can set its gap. The melt's height is fixed by an assumed volume for each oxide, which the added thickness mostly repeats.", "note": "This is one small glass. Its step scatters from glass to glass by 0.6 to 1.2 V, depending on the layer, so only the mean of many is a prediction. A state's shares are as the DFT code divides it among the atoms, and another division would give other shares.", "zero_of_the_shifts": "The blank only adds HfO₂ to HfO₂, which should shift nothing, yet its vacuum step lies 0.26 ± 0.05 V from that of the stack with no layer, for an unknown cause. So the zero of these shifts is unsure by about that much, and those from the blank were mostly more negative than the measured ones.", "threshold_shift_of_all_cells_V": {"mean": -0.392, "standard_error": 0.061, "cells": 122, "mean_from_the_stack_with_no_layer": -0.126}, "r2SCAN": {"vacuum_step_hafnia_less_silica_eV": -0.084, "slab_gap_eV": 0.298, "highest_filled_state_shares": {"O": 0.96, "Si": 0.0, "Hf": 0.04, "Ce": 0.0, "Ge": 0.0}, "lowest_empty_state_shares": {"O": 0.03, "Si": 0.0, "Hf": 0.0, "Ce": 0.96, "Ge": 0.0}, "threshold_shift_V": -1.745, "largest_force_left_eV_per_angstrom": 0.569, "dopants": {"Ce": {"effective_coordination_number": 4.19, "oxygen_bond_angstrom": 2.184, "share_of_its_oxygens_on_Si": 0.32, "share_of_its_oxygens_on_Hf": 0.74}, "Ge": {"effective_coordination_number": 4.4, "oxygen_bond_angstrom": 1.8, "share_of_its_oxygens_on_Si": 0.0, "share_of_its_oxygens_on_Hf": 1.0}}, "Si_O_Si_bridges": 42, "oxygens_on_one_Si": 12, "O_O_bonds": 0}, "structure_from_the_learned_potentials": {"cell_angstrom": [10.5, 10.5, 29.0], "elements": "O O Si O O Si O O O O Si Si O Si O O Si Si Si O Si O O O Si Si O O O O Si Si O O O O Si O O O O O Si O Si Si O Si O O O O Si O O O O O O O O Si O Si Si Si O O Si O O O O O Hf O O O O O O Hf Hf Hf Hf O Hf Hf O O O O O O O Hf O Hf O O O O O O Hf O Hf Hf O O Hf O Hf O O O O O Hf Hf Hf O O Hf O O O Hf O O O Hf Hf O O Hf O O O O Hf Hf O O O Ce O Ce O O Ge O O O O Ge O O Ce Ge Ge O O Ce O O O O", "tags": "100111001101111001110010100101000110100000010100001100010110011111110101211221212111122111112222212112211222112221221111111122221112212212112222111111111111111111111111", "positions_angstrom": [[9.041, 5.917, 10.685], [4.109, 6.675, 7.233], [1.584, 4.051, 7.756], [8.977, 0.498, 11.787], [5.299, 6.153, 10.989], [4.002, 5.13, 14.705], [2.352, 7.379, 5.48], [8.678, 5.124, 7.373], [3.523, 1.551, 10.516], [8.972, 3.488, 9.48], [1.629, 8.667, 6.2], [9.644, 6.89, 11.822], [2.761, 6.079, 10.68], [1.049, 9.211, 9.141], [4.413, 10.444, 12.721], [1.655, 8.47, 7.827], [7.398, 9.168, 8.289], [1.929, 7.293, 11.25], [5.297, 10.099, 14.163], [2.412, 3.808, 11.933], [3.836, 0.393, 6.058], [2.869, 3.189, 7.288], [5.339, 8.192, 12.256], [0.127, 3.354, 7.592], [5.283, 6.59, 12.522], [7.943, 5.652, 6.009], [7.91, 9.407, 5.189], [10.112, 9.883, 9.493], [6.96, 10.434, 7.369], [0.99, 7.936, 10.129], [5.672, 6.67, 7.653], [6.789, 10.482, 5.748], [5.194, 10.15, 5.508], [2.038, 10.438, 9.333], [0.939, 1.503, 13.049], [5.534, 3.272, 6.414], [9.008, 9.829, 10.697], [0.074, 8.82, 5.712], [6.182, 8.06, 8.349], [6.534, 6.389, 6.322], [7.602, 4.289, 5.137], [2.514, 9.981, 5.806], [3.943, 3.288, 6.059], [4.439, 9.711, 10.076], [9.007, 8.393, 5.915], [4.273, 9.219, 11.619], [3.984, 0.674, 7.664], [2.973, 6.073, 6.227], [8.116, 2.613, 7.04], [3.692, 1.853, 5.304], [9.099, 3.829, 12.177], [1.699, 4.167, 9.367], [9.042, 3.619, 7.888], [3.614, 4.779, 5.405], [7.008, 1.477, 5.104], [4.273, 4.008, 10.048], [8.846, 6.849, 5.362], [2.823, 8.492, 11.84], [9.031, 6.597, 13.301], [8.65, 8.45, 7.513], [5.913, 5.393, 8.621], [3.576, 0.447, 9.32], [1.5, 5.334, 19.804], [8.528, 4.319, 10.773], [2.782, 4.462, 10.508], [5.618, 4.88, 10.1], [9.186, 8.463, 11.687], [6.905, 4.168, 10.753], [7.038, 2.917, 5.874], [7.656, 9.614, 9.819], [1.665, 5.462, 6.978], [3.332, 10.131, 17.571], [0.51, 5.955, 23.89], [7.106, 4.748, 15.67], [10.285, 4.349, 19.387], [8.15, 7.696, 21.881], [5.43, 0.701, 22.076], [7.384, 2.823, 13.691], [8.194, 2.444, 23.835], [4.258, 9.374, 20.267], [0.505, 2.455, 23.895], [6.98, 0.487, 19.985], [3.44, 0.641, 19.574], [8.553, 7.767, 19.478], [2.255, 3.444, 16.923], [0.503, 9.458, 23.896], [6.902, 4.196, 23.463], [5.164, 7.846, 19.375], [9.363, 9.552, 20.258], [9.418, 6.045, 20.119], [6.862, 8.926, 19.759], [3.613, 4.459, 18.058], [8.15, 4.193, 21.877], [8.194, 9.441, 23.841], [5.429, 4.201, 22.073], [1.652, 7.706, 23.467], [0.18, 0.703, 22.079], [8.017, 4.756, 13.861], [2.9, 7.712, 21.88], [4.072, 2.505, 20.274], [6.905, 2.51, 20.362], [8.15, 0.692, 21.883], [5.429, 7.704, 22.075], [9.442, 8.436, 17.808], [6.253, 2.665, 15.353], [0.178, 7.705, 22.08], [4.314, 2.451, 22.362], [6.901, 7.696, 23.466], [5.311, 8.073, 17.408], [9.828, 4.33, 14.681], [1.65, 0.706, 23.47], [8.199, 5.94, 23.836], [9.565, 2.45, 22.364], [2.117, 6.998, 15.676], [5.753, 2.449, 23.89], [2.946, 9.457, 23.84], [0.618, 4.26, 17.482], [10.204, 2.463, 20.151], [6.456, 6.447, 16.668], [3.429, 8.294, 16.511], [8.373, 8.521, 14.168], [4.488, 5.948, 20.126], [3.146, 7.346, 18.426], [10.432, 0.555, 19.465], [2.901, 4.204, 21.877], [2.951, 5.956, 23.831], [2.948, 2.459, 23.838], [9.567, 5.95, 22.364], [2.526, 4.513, 15.123], [2.172, 1.784, 15.668], [6.283, 2.833, 17.419], [9.563, 9.452, 22.367], [6.899, 0.696, 23.467], [5.413, 0.796, 18.961], [5.757, 5.949, 23.887], [4.318, 5.952, 22.358], [6.943, 6.549, 18.665], [0.179, 4.2, 22.079], [8.259, 2.048, 15.916], [10.035, 7.761, 15.339], [1.655, 4.203, 23.465], [4.313, 9.453, 22.365], [5.752, 9.449, 23.893], [2.9, 0.71, 21.883], [2.236, 1.852, 18.218], [0.657, 5.948, 14.831], [4.624, 6.068, 15.881], [9.38, 1.68, 13.619], [0.16, 0.367, 17.392], [6.569, 6.04, 13.258], [1.943, 0.516, 16.877], [9.374, 10.089, 15.012], [8.562, 3.911, 18.36], [4.777, 3.731, 14.454], [6.836, 9.74, 13.804], [8.065, 2.454, 17.596], [1.622, 10.278, 19.733], [4.424, 8.997, 14.933], [2.901, 1.926, 12.684], [10.257, 9.23, 16.407], [2.975, 5.758, 19.123], [1.538, 9.425, 16.027], [0.748, 6.732, 12.258], [5.647, 3.691, 19.48], [7.404, 7.663, 15.562], [8.344, 1.004, 18.583], [3.959, 6.052, 13.338], [5.251, 1.023, 14.914]]}, "structure_after_r2SCAN": {"cell_angstrom": [10.5, 10.5, 29.0], "elements": "O O Si O O Si O O O O Si Si O Si O O Si Si Si O Si O O O Si Si O O O O Si Si O O O O Si O O O O O Si O Si Si O Si O O O O Si O O O O O O O O Si O Si Si Si O O Si O O O O O Hf O O O O O O Hf Hf Hf Hf O Hf Hf O O O O O O O Hf O Hf O O O O O O Hf O Hf Hf O O Hf O Hf O O O O O Hf Hf Hf O O Hf O O O Hf O O O Hf Hf O O Hf O O O O Hf Hf O O O Ce O Ce O O Ge O O O O Ge O O Ce Ge Ge O O Ce O O O O", "tags": "100111001101111001110010100101000110100000010100001100010110011111110101211221212111122111112222212112211222112221221111111122221112212212112222111111111111111111111111", "positions_angstrom": [[9.262, 5.944, 10.646], [4.109, 6.675, 7.233], [1.584, 4.051, 7.756], [8.953, 0.536, 11.721], [5.463, 6.397, 10.889], [3.943, 5.463, 14.56], [2.352, 7.379, 5.48], [8.678, 5.124, 7.373], [3.444, 1.65, 10.468], [8.953, 3.501, 9.479], [1.629, 8.667, 6.2], [9.819, 6.942, 11.803], [2.845, 6.191, 10.596], [1.066, 9.259, 9.118], [4.501, 10.649, 12.633], [1.655, 8.47, 7.827], [7.398, 9.168, 8.289], [2.035, 7.393, 11.247], [5.417, 10.298, 14.065], [2.403, 3.914, 11.939], [3.836, 0.393, 6.058], [2.869, 3.189, 7.288], [5.469, 8.418, 12.168], [0.127, 3.354, 7.592], [5.392, 6.824, 12.426], [7.943, 5.652, 6.009], [7.91, 9.407, 5.189], [10.12, 9.932, 9.43], [6.96, 10.434, 7.369], [1.052, 8.04, 10.156], [5.672, 6.67, 7.653], [6.789, 10.482, 5.748], [5.194, 10.15, 5.508], [2.036, 10.498, 9.282], [0.84, 1.583, 12.934], [5.534, 3.272, 6.414], [9.038, 9.859, 10.646], [0.074, 8.82, 5.712], [6.182, 8.06, 8.349], [6.534, 6.389, 6.322], [7.602, 4.289, 5.137], [2.514, 9.981, 5.806], [3.943, 3.288, 6.059], [4.49, 9.862, 10.022], [9.007, 8.393, 5.915], [4.352, 9.397, 11.568], [3.984, 0.674, 7.664], [2.973, 6.073, 6.227], [8.116, 2.613, 7.04], [3.692, 1.853, 5.304], [9.192, 3.857, 12.168], [1.798, 4.204, 9.357], [9.042, 3.619, 7.888], [3.614, 4.779, 5.405], [7.008, 1.477, 5.104], [4.383, 4.113, 10.262], [8.846, 6.849, 5.362], [2.932, 8.62, 11.798], [9.074, 6.678, 13.201], [8.65, 8.45, 7.513], [5.913, 5.393, 8.621], [3.56, 0.532, 9.29], [1.862, 5.435, 19.524], [8.647, 4.401, 10.768], [2.839, 4.565, 10.53], [5.706, 5.016, 10.152], [9.293, 8.517, 11.639], [7.02, 4.382, 10.84], [7.038, 2.917, 5.874], [7.671, 9.597, 9.814], [1.665, 5.462, 6.978], [3.577, 10.308, 17.273], [0.878, 6.067, 23.579], [7.07, 4.926, 15.547], [10.655, 4.451, 19.146], [8.518, 7.808, 21.57], [5.797, 0.813, 21.765], [7.257, 3.058, 13.571], [8.562, 2.556, 23.524], [4.647, 9.568, 19.986], [0.872, 2.567, 23.584], [7.224, 0.586, 19.695], [3.813, 0.835, 19.243], [8.946, 7.901, 19.125], [2.68, 3.669, 16.553], [0.87, 9.57, 23.585], [7.27, 4.308, 23.152], [5.509, 8.0, 19.16], [9.808, 9.579, 19.924], [9.748, 6.154, 19.775], [7.275, 9.028, 19.444], [3.991, 4.696, 17.722], [8.518, 4.306, 21.566], [8.562, 9.553, 23.53], [5.797, 4.313, 21.762], [2.02, 7.818, 23.156], [0.547, 0.815, 21.768], [8.047, 4.937, 13.781], [3.268, 7.824, 21.569], [4.529, 2.665, 19.945], [7.291, 2.606, 20.03], [8.518, 0.805, 21.572], [5.797, 7.816, 21.764], [9.868, 8.477, 17.398], [6.264, 2.888, 15.304], [0.545, 7.818, 21.769], [4.682, 2.563, 22.051], [7.268, 7.808, 23.155], [5.549, 8.338, 17.196], [9.756, 4.51, 14.732], [2.018, 0.818, 23.159], [8.567, 6.052, 23.525], [9.933, 2.562, 22.053], [1.965, 7.193, 16.242], [6.121, 2.561, 23.579], [3.313, 9.569, 23.529], [1.017, 4.426, 17.215], [10.554, 2.575, 19.865], [6.54, 6.726, 16.398], [3.579, 8.446, 16.365], [8.541, 8.72, 13.933], [4.846, 6.055, 19.865], [3.519, 7.565, 18.332], [10.756, 0.676, 19.186], [3.269, 4.316, 21.566], [3.318, 6.068, 23.52], [3.316, 2.571, 23.528], [9.935, 6.062, 22.053], [2.4, 5.006, 14.88], [2.452, 2.008, 15.261], [6.573, 2.984, 17.33], [9.931, 9.565, 22.056], [7.267, 0.808, 23.156], [5.749, 0.806, 18.561], [6.125, 6.061, 23.576], [4.685, 6.064, 22.047], [7.186, 6.644, 18.327], [0.547, 4.312, 21.768], [8.325, 2.18, 15.674], [10.369, 8.148, 14.783], [2.023, 4.315, 23.154], [4.681, 9.565, 22.054], [6.12, 9.561, 23.582], [3.268, 0.822, 21.572], [2.668, 2.087, 17.812], [0.463, 6.108, 15.456], [4.579, 6.51, 15.637], [9.258, 1.817, 13.518], [0.497, 0.568, 17.088], [6.598, 6.3, 13.29], [2.257, 0.746, 16.522], [9.477, 10.357, 14.82], [8.999, 4.005, 18.01], [4.603, 3.96, 14.759], [6.971, 9.976, 13.72], [8.332, 2.543, 17.385], [1.985, 10.504, 19.383], [4.576, 9.13, 14.752], [2.791, 1.99, 12.652], [10.577, 9.47, 16.032], [3.326, 5.919, 18.855], [1.839, 9.708, 15.573], [0.887, 6.813, 12.248], [6.13, 4.003, 19.33], [7.792, 7.766, 15.417], [8.661, 1.078, 18.318], [4.027, 6.208, 13.106], [5.326, 1.212, 14.83]]}, "run_times": ["melt and quench of 2 cells with the learned potential PET-MAD, 64 runs (168 atoms): 2,917 to 5,629 s each on 4 vCPUs (AMD EPYC, Intel Xeon).", "r²SCAN relaxation, 128 runs (168 atoms): 474 to 12,619 s each on 16 vCPUs (AMD EPYC, Intel Xeon).", "HSE06 single point, 4 runs (168 atoms): 518 to 1,249 s each on 16 vCPUs (AMD EPYC, Intel Xeon)."]}